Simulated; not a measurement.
{"formula": "Mo2FeCo3", "space_group": "P6_3/mmc", "property": "optical response and colour of a metal", "method": {"name": "r²SCAN", "program": "dft", "known_error": "In our tests on 21 metals, its reflectance near 633 nm missed the measured one by 4 percentage points in the median, but by 19 to 28 in copper, TiN and AuAl₂, and in an earlier test by 38 in VN."}, "notes": ["The spectrum is that of independent particles, without local fields or spin–orbit coupling. The free electrons' damping isn't calculated, but taken as 0.1 eV. The transitions between bands are smeared by 0.1 eV, and their lifetimes, which would smooth peaks and dips, are left out.", "A reflectance is a flat surface's at normal incidence, and the colour is that of its mirror reflection in daylight. They and ε are means over polarisations. The film is free-standing and has that mean ε, and the sunlight is AM1.5G. The sphere is far smaller than the wavelength, and a value for a range is a mean over photon energy.", "These are the figures of the magnetic order that is given, and can change much with that order. The plasma energy and colour can be far off if the moments are false.", "The lowest plasmon is taken as the first energy at which ε₁ rises through zero with an ε₂ under 2, or under 5 if that zero is sharp. The strongest peak of energy loss can lie far higher. Over 8 eV ε₁ often grazes zero, so the plasmon can be many eV wide, and another zero could have counted. Its energy hasn't been tested against measurement.", "The remaining notes are on the crystal's structure and ground state.", "r²SCAN puts the magnetic metals Cr, Fe and Co too low in energy beside many of their compounds, so one that has been made can seem unstable, most of all where that element is among its competing phases.", "r²SCAN can give a metal moments that are too large, or that the real one lacks, and can choose the wrong order."], "structure": {"cell": {"a": 4.764, "c": 7.593}, "sites": [["Mo", "4f", "1/3", "2/3", 0.0561], ["Fe", "2a", 0, 0, 0], ["Co", "6h", 0.8292, 0.6584, 0.25]], "relaxed_in": "r²SCAN", "starting_structure": "a calculated one from the Alexandria database"}, "values": {"unscreened_plasma_energy_of_free_electrons_eV": 2.99, "polarisation_of_plasmon_and_onset": "none, as they are those of the mean ε", "lowest_plasmon_eV": 9.63, "interband_onset_eV": null, "reflectance_percent": {"450 nm": 60, "550 nm": 61, "633 nm": 60, "650 nm": 61}, "permittivity_at_633_nm": {"ε1": 1.3, "ε2": 32}, "interband_ε2": {"0.5 eV": 99, "0.75 eV": 80, "1 eV": 58, "1.25 eV": 46, "1.5 eV": 39, "2 eV": 32, "3 eV": 26, "5 eV": 8.7}, "colour_CIELAB": {"L*": 82, "a*": 0, "b*": 0, "C*": 1}, "sunlight_absorbed_by_an_opaque_piece_percent": 36, "daylight_through_a_10_nm_film_percent": 13, "width_of_hyperbolic_range_eV": 0.0, "absorption_of_a_small_sphere_in_water_um2_per_um3": {"400 to 700 nm": 8.9, "700 to 1350 nm": 3.2}, "mean_interband_ε2_from_800_to_2500_nm": 62}, "ground_state": {"method": "r²SCAN", "program": "dft", "energy_above_hull_meV_per_atom": 147, "magnetic_order": "ferromagnetic"}, "notes_on_the_results": {"notes": ["The mean ε₁ first rises through zero at 0.43 eV, but with an ε₂ of 116 that is too damped to count as a plasmon. The lowest zero that is sharp, or has little loss, is the plasmon at 9.63 eV.", "The mean ε₂ of the transitions between bands is already over 1 at 0.3 eV, the lowest energy that is looked at, so no onset is given. A clear window, in which it stays under 1 just above the plasmon, is looked for only where the plasmon lies under 5 eV.", "At 633 nm, depending on the polarisation, it reflects 59% across c and 62% along c, a contrast of 3 points.", "The absorption of a small sphere of it in water has no strong, clear peak between 0.5 and 5 eV, but rises to 45 μm² per μm³ by 5 eV. The sphere's plasmon needs ε₁ near −3.5 and a small ε₂.", "From 0.75 eV to 1.43 eV, ε₁ is negative for one polarisation and positive for another, and that is the widest of several such stretches. But to count as hyperbolic it has to be larger in size than ε₂ in both, and no such range is 0.05 eV wide. Within that stretch it comes nearest at 1.24 eV, where ε is −3.8 + 46i across c and 5.1 + 49i along c."]}, "run_times": {"this_property": ["r²SCAN single point with independent-particle optics (12 atoms, 847 k-points, 214 bands, k·p interpolation between the k-points, spin-polarised): 97 s on 16 vCPUs (Intel Xeon)."]}}